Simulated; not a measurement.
{"formula": "LiCoAsO4", "space_group": "Pnma", "property": "refractive index and optical absorption", "method": {"name": "r²SCAN+U by independent particles, moved to HSE06's gap, without excitons, local fields, phonons or spin–orbit coupling", "program": "dft", "known_error": "We have no test on magnets, and in our tests on 54 other crystals with direct gaps over 1.2 eV, it missed the refractive index measured below the gap by 3% on average."}, "notes": ["In a magnet one shift for all transitions is crude, and those within an ion's own shell, which colour many such crystals, are missing.", "The onsets share the error of HSE06's gap. In our tests on 44 magnetic insulators of 3d metals, HSE06 missed the measured gap, mostly an edge of absorption, by 0.7 eV on average, and was usually too wide.", "The remaining notes are on the crystal's structure and ground state.", "In our tests on oxides, the gap in r²SCAN with a U missed measured ones by 0.5 eV on average, and was about as often too wide as too narrow.", "r²SCAN+U can choose the wrong magnetic order, or give one to a crystal that really has none."], "values": {"refractive_index_at_long_wavelengths": 1.81, "electronic_permittivity": 3.28, "refractive_index_at_589_nm": 1.84, "refractive_index_at_589_nm_by_polarisation": {"along a": 1.82, "along b": 1.82, "along c": 1.87}, "birefringence_at_long_wavelengths": 0.052, "birefringence_at_589_nm": 0.052, "abbe_number": 42, "onset_of_direct_absorption_at_1_per_μm_eV": 4.92, "onset_above_band_gap_eV": 0.98, "onset_of_direct_absorption_at_10_per_μm_eV": 5.63, "direct_absorption_at_589_nm_per_μm": 0, "efficiency_of_an_ideal_solar_cell_0.5_μm_thick_by_direct_absorption_percent": 0.0}, "structure": {"cell": {"a": 10.439, "b": 5.99, "c": 4.89}, "sites": [["Li", "4a", 0, 0, 0], ["Co", "4c", 0.2224, 0.25, 0.4888], ["As", "4c", 0.4053, 0.25, 0.932], ["O", "4c", 0.0534, 0.25, 0.71], ["O", "4c", 0.4044, 0.25, 0.2741], ["O", "8d", 0.1701, 0.5312, 0.2752]], "relaxed_in": "r²SCAN+U (U = 2.3 eV on Co)", "starting_structure": "a calculated one from the Materials Project"}, "ground_state": {"method": "r²SCAN+U", "program": "dft", "energy_above_hull_meV_per_atom": 6, "magnetic_order": "antiferromagnetic"}, "notes_on_the_results": {"notes": ["Every transition is moved up by 0.95 eV, which makes the least direct gap 3.94 eV, as in HSE06. That is also its band gap.", "The transition across r²SCAN+U's least direct gap, at Γ, is weak: its Kane energy 2|p|²/m is 0.05 eV, as a mean over polarisations (0.00 along a, 0.14 along b and 0.00 along c). The first transition at that point whose mean Kane energy is 1 eV or more lies 1.71 eV higher.", "Direct absorption that is under 1 per μm, but can still matter in a thick piece, begins at the least direct gap of 3.94 eV.", "Some polarisation reaches 1 per μm at 4.61 eV, and at 4.96 eV all of them do, a spread of 0.35 eV. By axis, it is first reached at 4.92 eV along a, 4.61 eV along b and 4.96 eV along c. In between, the strongest absorption falls back to 0.54 per μm, at 4.83 eV.", "Up to 11 eV, the mean ε₂, smoothed, has a peak of 2.7 at 8.5 eV."]}, "run_times": {"this_property": ["HSE06 single point with band energies (28 atoms, 30 k-points, bands at 6 k-points, spin-polarised): 3.1 min on 16 vCPUs (AMD EPYC).", "r²SCAN+U single point with independent-particle optics, 2 runs (28 atoms, 120 k-points, spin-polarised): 1.8 min (1 k-point for the optics, 61 empty bands) and 17 min (92 empty bands) on 16 vCPUs (AMD EPYC).", "Together these used 5.8 vCPU-hours."]}}